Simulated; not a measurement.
{"formula": "C4H8Cl3MnN", "space_group": "Cmc2_1", "property": "altermagnetism and spin splitting", "method": {"name": "r²SCAN+rVV10", "program": "dft", "known_error": "Its classing of a given order agreed with a second analysis for all 137 antiferromagnets in our tests, and r²SCAN overstated the largest splitting by 40% in the one metal that we set against photoemission (Yang et al., arXiv:2405.12575)."}, "notes": ["These values belong to the calculated collinear order, which may well not be the real one, and another order would have others.", "A mean splitting is over a k-mesh with points where symmetry allows no splitting, which in our tests made it typically 5% too low, and can hide most of a small one.", "The remaining notes are on the crystal's structure and ground state.", "Without a U, the gap in r²SCAN+rVV10 of a compound with moments on an open d shell can be several times too narrow.", "r²SCAN+rVV10 can choose the wrong magnetic order, or give one to a crystal that really has none."], "caution": "Some of these results are doubtful; see the notes after them.", "values": {"is_altermagnet": true, "largest_spin_moment_within_a_sphere_μB": 4.41, "wave_type": "d", "mean_splitting_in_the_top_1_eV_of_filled_states_eV": 0.001, "mean_splitting_in_the_bottom_1_eV_of_empty_states_eV": 0.003, "largest_splitting_in_those_filled_states_eV": 0.008, "is_clearly_below_other_sorts_of_order": false, "best_other_order_less_best_altermagnet_meV_per_magnetic_atom": -0.1}, "structure": {"cell": {"a": 7.175, "b": 17.257, "c": 6.404}, "sites": [["N", "4a", 0, 0.1222, -0.0084], ["H", "4a", 0, 0.2449, 0.4052], ["H", "4a", 0, 0.3175, 0.0511], ["H", "8b", 0.1232, 0.1039, 0.2892], ["H", "8b", 0.1139, 0.0912, 0.9432], ["H", "8b", 0.1237, 0.2065, 0.7907], ["Mn", "4a", 0, 0.4981, 0.8763], ["C", "4a", 0, 0.1321, 0.2258], ["C", "4a", 0, 0.2015, 0.8894], ["C", "4a", 0, 0.2178, 0.2527], ["C", "4a", 0, 0.2553, 0.0715], ["Cl", "4a", 0, 0.3841, 0.6212], ["Cl", "8b", 0.2398, 0.4479, 0.1317]], "relaxed_in": "r²SCAN+rVV10", "starting_structure": "a measured one from the Crystallography Open Database"}, "ground_state": {"method": "r²SCAN+rVV10", "program": "dft", "energy_above_hull_meV_per_atom": 133, "magnetic_order": "antiferromagnetic"}, "notes_on_the_results": {"notes": ["In the calculated order, spins are opposed in all of the Mn–Mn pairs at 3.20 Å. The real crystal's pattern can be another.", "It is an altermagnet, of d-wave type. No translation or inversion takes one spin's atoms to the other's, but a twofold screw rotation does. So the two spins' bands are split, with a sign that changes across two surfaces through Γ. Of the orders that were searched, the best that isn't an altermagnet lies within 0.5 meV per Mn of it, which is too close to rank. That compares the best order of each sort on the structure and k-points of the search's rougher runs, and so leaves out what each gains by relaxing. The two oppose about the same shares of the near pairs of spins, so a list of orders by those shares may show them as one. An order that alternates from cell to cell is no altermagnet. For each of the 5 distinct ways to double the cell, the one that is most like this order was also run, with no atom moved from this order's own relaxed structure. The lowest of those, which alternates across the (110) planes, lies within 0.5 meV per Mn of it, which is too close to rank. The energy that is given for the best other order counts the lowest of the doubled cells too.", "The splittings leave out spin–orbit coupling, and are between each band and the same band of the other spin at its k-point. The largest splitting found in the top 1 eV of the filled states is 0.008 eV, between −0.20 and −0.19 eV from the valence top, at a point near k = (0, 0.5, 0.33). Bands are paired in order of energy, which understates a splitting where they cross. Here k is in the reciprocal axes of the conventional cell."]}, "run_times": {"this_property": ["r²SCAN+rVV10 single point, 6 runs (spin-polarised): from 22 s (34 atoms, 64 k-points) to 46 s (68 atoms, 32 k-points) on 16 vCPUs (AMD EPYC), summing to 3.4 min."]}}